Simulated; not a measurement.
{"formula": "NaMn(AsO4)(CO3)", "space_group": "P2_1", "property": "electric field gradients and quadrupole couplings", "method": {"name": "r²SCAN+U (U = 1.7 eV on Mn)", "program": "dft", "known_error": "In our tests on 74 crystals, none a known magnet or with a U, 83 quadrupole couplings lay typically 10% from the measured ones, but small ones can be far off, and in four salts with nearly degenerate d orbitals Fe's Mössbauer splittings were mostly 1.6 to 3 times too large."}, "notes": ["The gradients are for atoms at rest. Vzz is the tensor's principal value of largest size. A coupling is the size of eQVzz/h, for the isotope's tabulated quadrupole moment Q (Stone, IAEA, INDC(NDS)-0833, 2021). A site's number counts its element's sites in the structure's order.", "The gradients are those of the magnetic state, whose order, uneven filling of the orbitals or slight distortion can give a site a gradient or an asymmetry that the structure's symmetry forbids. Where it makes a site's atoms differ, the largest is given. An NQR line leaves out the hyperfine field of that order, which would split it.", "The remaining notes are on the crystal's structure and ground state.", "In our tests on oxides, the gap in r²SCAN with a U missed measured ones by 0.5 eV on average, and was about as often too wide as too narrow.", "r²SCAN+U can choose the wrong magnetic order, or give one to a crystal that really has none."], "caution": "Some of these results are doubtful; see the notes after them.", "structure": {"cell": {"a": 5.228, "b": 6.318, "c": 9.127, "beta": 88.89}, "sites": [["Na", "2a", 0.1907, 0, 0.2941], ["Mn", "2a", 0.2289, 0.2163, 0.8374], ["C", "2a", 0.3438, 0.2139, 0.5864], ["As", "2a", 0.2892, 0.722, 0.936], ["O", "2a", 0.1077, 0.2213, 0.6401], ["O", "2a", 0.1186, 0.7301, 0.093], ["O", "2a", 0.2184, 0.5172, 0.8254], ["O", "2a", 0.2201, 0.9227, 0.8227], ["O", "2a", 0.4032, 0.1989, 0.4574], ["O", "2a", 0.3952, 0.2114, 0.0231], ["O", "2a", 0.5051, 0.2217, 0.696]], "relaxed_in": "r²SCAN+U (U = 1.7 eV on Mn)", "starting_structure": "a calculated one from the Materials Project"}, "values": {"sites": {"Na": {"Vzz_1e21_V_per_m2": -1.34, "asymmetry": 0.97, "isotope": "23Na", "quadrupole_coupling_size_MHz": 3.36, "highest_NQR_line_MHz": 1.92}, "Mn": {"Vzz_1e21_V_per_m2": 0.42, "asymmetry": 0.78, "isotope": "55Mn", "quadrupole_coupling_size_MHz": 3.34, "highest_NQR_line_MHz": 0.914}, "C": {"Vzz_1e21_V_per_m2": 2.56, "asymmetry": 0.72}, "As": {"Vzz_1e21_V_per_m2": 1.71, "asymmetry": 0.46, "Vzz_axis": "at 89° to its shortest bond (to O)", "isotope": "75As", "quadrupole_coupling_size_MHz": 12.9, "highest_NQR_line_MHz": 6.66}, "O1": {"Vzz_1e21_V_per_m2": -9.3, "asymmetry": 0.96, "isotope": "17O", "quadrupole_coupling_size_MHz": 5.76, "highest_NQR_line_MHz": 1.53}, "O2": {"Vzz_1e21_V_per_m2": 14.0, "asymmetry": 0.41, "isotope": "17O", "quadrupole_coupling_size_MHz": 8.67, "highest_NQR_line_MHz": 2.52}, "O3": {"Vzz_1e21_V_per_m2": 13.7, "asymmetry": 0.4, "isotope": "17O", "quadrupole_coupling_size_MHz": 8.5, "highest_NQR_line_MHz": 2.47}, "O4": {"Vzz_1e21_V_per_m2": 13.9, "asymmetry": 0.48, "isotope": "17O", "quadrupole_coupling_size_MHz": 8.62, "highest_NQR_line_MHz": 2.49}, "O5": {"Vzz_1e21_V_per_m2": -10.5, "asymmetry": 0.69, "isotope": "17O", "quadrupole_coupling_size_MHz": 6.5, "highest_NQR_line_MHz": 1.81}, "O6": {"Vzz_1e21_V_per_m2": 13.3, "asymmetry": 0.48, "isotope": "17O", "quadrupole_coupling_size_MHz": 8.21, "highest_NQR_line_MHz": 2.36}, "O7": {"Vzz_1e21_V_per_m2": -9.58, "asymmetry": 0.99, "isotope": "17O", "quadrupole_coupling_size_MHz": 5.93, "highest_NQR_line_MHz": 1.57}}}, "ground_state": {"method": "r²SCAN+U", "program": "dft", "energy_above_hull_meV_per_atom": 23, "magnetic_order": "antiferromagnetic"}, "notes_on_the_results": {"notes": ["By Löwdin's projections, As's p orbital along the axis of Vzz holds 0.65 electrons, and the two across it 0.66 each on average. These counts move charge from anions to cations, so they compare only between sites with like neighbours, and to about 0.03 electron. In our tests an imbalance of under 0.2 electron followed the gradient poorly.", "Where the asymmetry is near 1, Vzz's sign and axis say little.", "The remaining notes are on the crystal's structure and ground state.", "The crystal's relaxation moved far from the starting structure.", "In rougher runs, whose k-points may differ, another magnetic order lies only 1.8 meV per Mn above the one that is given, and has a gap in r²SCAN+U that is about 0.4 eV narrower."]}, "run_times": {"this_property": ["r²SCAN+U single point with electric field gradients (44 atoms, 60 k-points, spin-polarised): 52 s on 16 vCPUs (AMD EPYC).", "r²SCAN+U single point (44 atoms, 60 k-points, spin-polarised): 61 s on 16 vCPUs (AMD EPYC).", "Together these used 30 vCPU-minutes."]}}